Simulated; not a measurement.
{"formula": "RbAlSiO4", "space_group": "Pna2_1", "property": "spin–orbit splittings at the band edges", "method": {"name": "r²SCAN with spin–orbit coupling", "program": "dft", "known_error": "In our tests on 11 semiconductors with no atom heavier than tellurium, r²SCAN's split-off energies were typically 5% under the measured ones (in Carrier and Wei, arXiv:cond-mat/0403409), while its gaps are usually too narrow, and its spin splittings have had only one test against measurement (Sakano et al., arXiv:1205.3005)."}, "notes": ["The bands, and so the gap, were made self-consistent with spin–orbit coupling, with no atom moved.", "The remaining notes are on the crystal's structure and ground state.", "The gap in r²SCAN is typically 20 to 30% too narrow, by our tests."], "values": {"r²SCAN_gap_without_the_coupling_eV": 5.19, "r²SCAN_gap_with_the_coupling_eV": 5.19, "valence_top_at": "Γ", "conduction_bottom_at": "Γ", "valence_spin_splitting_meV": 0, "valence_spin_splitting_coefficient_α_eV_Å": "under 0.05", "conduction_spin_splitting_meV": 0, "conduction_spin_splitting_coefficient_α_eV_Å": "under 0.05"}, "structure": {"cell": {"a": 8.756, "b": 9.209, "c": 5.324}, "sites": [["Rb", "4a", 0.0011, 0.2065, 0], ["Al", "4a", 0.1875, 0.5832, 0.0196], ["Si", "4a", 0.1934, 0.416, 0.52], ["O", "4a", 0.0097, 0.415, 0.5184], ["O", "4a", 0.2423, 0.9595, 0.743], ["O", "4a", 0.2429, 0.0337, 0.2237], ["O", "4a", 0.2476, 0.7564, 0.1024]], "relaxed_in": "r²SCAN", "starting_structure": "a calculated one from the Materials Project"}, "ground_state": {"method": "r²SCAN", "program": "dft", "energy_above_hull_meV_per_atom": 0, "magnetic_order": "none"}, "notes_on_the_results": {"notes": ["Without the coupling, neither edge is a threefold level that lies clear of the other bands, so no split-off energy is given.", "Spins at the valence edge: the band's two branches lie within 1 meV of each other. Near Γ they have no splitting that is linear in k, or one with a coefficient under 0.05 eV Å. The fit gives about 0.009, which is too small to be resolved here.", "Spins at the conduction edge: the band's two branches lie within 1 meV of each other. Near Γ they have no splitting that is linear in k, or one with a coefficient under 0.05 eV Å."]}, "run_times": {"this_property": ["r²SCAN+SOC single point with band energies (28 atoms, 24 k-points, with a search for the band edges over many further k-points): 2.1 min on 16 vCPUs (AMD EPYC)."]}}